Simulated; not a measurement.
{"formula": "Tl6SCl4", "space_group": "P4/mnc", "property": "orbital make-up of the electronic states", "method": {"name": "r²SCAN+rVV10, with Löwdin's projections of the states", "program": "our DFT code", "known_error": "In our tests on 61 crystals, our DFT code and VASP agreed within 0.05 eV on a centre and 1 point on a share nine times in ten, but another choice of orbitals often changes a share by 10 to 60% of itself, and typically moves a centre by 0.1 eV, or by 0.3 for an early metal's d and 0.7 for a metal's p."}, "notes": ["Our DFT code projects the states on free atoms' orbitals, made orthogonal by Löwdin's method, and our own script averages over energy, so counts and shares are approximate.", "A shell's centre is the mean energy of the middle 80% of its filled states, over all its element's atoms, and its marks are the means around their 10% and 90% points. Its count includes its share of the bonds, so a formally empty shell has one too.", "Energies are from the valence-band top, and states are counted down to −17 eV. A shell may have gaps between its marks, so its centre is a mean and needn't be a level. Weight in a distant band can pull a mark far out, and the centre too.", "The shares of the highest filled and the lowest empty state are means over any states that are degenerate with them. Those within 0.3 eV can differ, since a flatter band nearby can outweigh that state.", "The rest of the states lies in shells that aren't named, such as most elements' outer s, or in no orbital, as between the atoms.", "These states are calculated without spin–orbit coupling, which would split Tl 6p.", "The remaining notes are on the crystal's structure and ground state.", "Without spin–orbit coupling, the gap in r²SCAN+rVV10 of a halide of Tl or Pb is typically about 10% too narrow.", "With spin–orbit coupling a gap in r²SCAN+rVV10 is usually too narrow, so it needn't be nearer the real one than the gap without."], "values": {"filled_shells": {"Tl 6s": {"electrons_per_atom": 1.8, "centre_eV": -4.34, "lower_mark_eV": -6.1, "upper_mark_eV": -1.1}, "Tl 6p": {"electrons_per_atom": 0.9, "centre_eV": null, "lower_mark_eV": null, "upper_mark_eV": -1.1}, "S 3p": {"electrons_per_atom": 4.6, "centre_eV": -1.99, "lower_mark_eV": -5.7, "upper_mark_eV": -0.7}, "Cl 3p": {"electrons_per_atom": 5.4, "centre_eV": -2.83, "lower_mark_eV": -4.6, "upper_mark_eV": -1.7}}, "shares_within_0.3_eV_of_the_valence_band_top_percent": {"Tl 6s": 38, "S 3p": 35, "Cl 3p": 15, "Tl 6p": 10, "the rest": 1}, "shares_within_0.3_eV_of_the_conduction_band_bottom_percent": {"Tl 6p": 78, "S 3p": 4, "Tl 6s": 4, "Cl 3p": 3, "the rest": 12}, "shares_of_the_highest_filled_state_percent": {"Tl 6s": 41, "S 3p": 32, "Cl 3p": 19, "Tl 6p": 8, "the rest": 1}, "shares_of_the_lowest_empty_state_percent": {"Tl 6p": 80, "Tl 6s": 6, "the rest": 14}}, "structure": {"cell": {"a": 8.311, "c": 9.167}, "sites": [["Tl", "4e", 0, 0, 0.3069], ["Tl", "8h", 0.1223, 0.328, 0], ["S", "2a", 0, 0, 0], ["Cl", "8g", 0.1635, 0.6635, 0.25]], "relaxed_in": "r²SCAN+rVV10", "starting_structure": "a calculated one from the Materials Project"}, "ground_state": {"method": "r²SCAN+rVV10", "program": "our DFT code", "energy_above_hull_meV_per_atom": 0, "magnetic_order": "none"}, "notes_on_the_results": {"notes": ["Part of Tl 6p lies far down, among the s bands, which pull its lower mark down to −14.3 eV, and can pull its centre too, which comes out at −4.75 eV, so neither is given as a value."]}, "run_times": {"this_property": ["Our DFT code, r²SCAN+rVV10 single point with density of states (22 atoms, 3×3×3 k-mesh, 294-point k-mesh for the density of states): 35 s on 16 vCPUs (AMD EPYC)."]}}